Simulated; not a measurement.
{"formula": "Rb3CeNp3S8", "space_group": "R-3m", "property": "band gap", "method": {"name": "HSE06, without phonons or spin–orbit coupling", "program": "dft"}, "notes": ["HSE06 exaggerates a metal's splitting of the spins, and can make a half-metal of one that really has no such gap, or no moments.", "The calculation keeps the crystal's symmetry, so it could miss a gap that needs orbitals or charges to order, or atoms to pair.", "The remaining notes are on the crystal's structure and ground state.", "r²SCAN leaves the 4f electron of trivalent Ce at the Fermi level, which can make an insulator a metal. A partly filled 4f shell has several states in r²SCAN, and a calculation can end in one that is up to 0.1 eV per atom above the lowest.", "A partly filled 5f shell has several states in r²SCAN, and a calculation can end in one that is up to 0.1 eV per atom above the lowest, with another gap and another ranking of the magnetic orders.", "The ground state's moments on neptunium are the spins alone, without the orbital moments that spin–orbit coupling brings. The real moments on neptunium, and their order, may be quite different, or they may vanish.", "r²SCAN+rVV10 can give a metal moments that are too large, or that the real one lacks, and can choose the wrong order."], "caution": "Some of these results are doubtful; see the notes after them.", "values": {"band_gap_eV": 0.0, "gap_of_one_spin_eV": 3.6}, "structure": {"cell": {"a": 8.238, "c": 22.997}, "sites": [["Rb", "9d", 0.5, 0, 0.5], ["Ce", "3a", 0, 0, 0], ["Np", "9e", 0.5, 0, 0], ["S", "6c", 0, 0, 0.2689], ["S", "18h", 0.1657, 0.8343, 0.6028]], "relaxed_in": "r²SCAN+rVV10", "starting_structure": "a calculated one from the Alexandria database"}, "ground_state": {"method": "r²SCAN+rVV10", "program": "dft", "energy_above_hull_meV_per_atom": 14, "band_gap_eV": 0.0, "band_gap_with_spin_orbit_eV": 0.0, "magnetic_order": "ferromagnetic"}, "notes_on_the_results": {"notes": ["The bands touch, cross or nearly do, so any gap is under 0.05 eV.", "The band edges aren't followed once the gap has closed, so how far the bands overlap or have crossed is unknown.", "It is a half-metal in HSE06: the minority spin has a gap of 3.60 eV, with the Fermi level about 1.8 eV above the gap's lower edge.", "HSE06's state is the lower of two that were found with the d or f orbitals filled differently, by 3 meV per atom.", "In r²SCAN+rVV10 it is a half-metal too.", "The remaining notes are on the crystal's structure and ground state.", "The ground state's Fermi level lies about 0.2 eV below a gap of about 0.5 eV, with 1 hole between them for every 15 atoms. r²SCAN puts the filled 5f levels of neptunium too high and the empty ones too low, which can close a gap, and then makes its magnetic order unreliable."], "on_the_method": {"known_error": "In our tests HSE06 and r²SCAN disagreed on which magnets are half-metals, as on Co₂MnSi and Co₂FeSi, and we have no test of one spin's gap against measurement."}}, "run_times": {"this_property": ["HSE06 single point with band energies, 4 runs (15 atoms, 36 k-points, spin-polarised): from 41 min to 1.8 h (both of those: bands at 6 k-points) on 32 vCPUs (Intel Xeon), summing to 4.1 h.", "PBEsol+U single point, 2 runs (15 atoms, 6 k-points, spin-polarised): 18 s to 3.7 min each on 4 vCPUs (AMD EPYC).", "PBEsol+U search for the lowest filling of the orbitals (15 atoms, 6 k-points, spin-polarised, light settings): 55 s on 4 vCPUs (AMD EPYC).", "Together these used 130 vCPU-hours."]}}